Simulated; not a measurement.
{"formula": "MgZn2Te3", "space_group": "Cc", "property": "Seebeck coefficient against doping and temperature", "of": {"carriers": "electrons"}, "method": {"name": "Boltzmann equation at a constant relaxation time, on HSE06's bands with spin–orbit coupling, as our own script fitted them to its levels and r²SCAN's", "program": "The DFT code and BoltzTraP2 26.3.1"}, "notes": ["BoltzTraP2 interpolated the bands from 206 k-points that symmetry leaves distinct, and misses further points near the edges by about 1 meV.", "Each mass is that of one parabolic band with as many electrons and the same conductivity or Seebeck coefficient.", "The values without an axis are for grains of all orientations side by side. In so low a symmetry the axes are the conductivity's principal ones, which are found anew at each doping and temperature.", "While one sign of carrier conducts, the coefficient depends on how the relaxation time changes with energy, and not on its length. The second set of values has scattering in proportion to the density of states, which in doped crystals missed measurements by more, nearly always falling short, and sometimes had the wrong sign.", "Doping only moves the Fermi level in the static crystal's bands, which is crude at 10²¹ per cm³. Phonon drag and polarons are left out, and whether the crystal can be so doped or so heated isn't calculated.", "The remaining notes are on the crystal's structure and ground state.", "The gap in r²SCAN+rVV10 is typically 20 to 30% too narrow, by our tests.", "With spin–orbit coupling a gap in r²SCAN+rVV10 is usually too narrow, so it needn't be nearer the real one than the gap without."], "caution": "Some of these results are doubtful; see the notes after them.", "structure": {"cell": {"a": 7.594, "b": 13.187, "c": 7.57, "beta": 109.24}, "sites": [["Mg", "4a", 0, 0.0854, 0], ["Zn", "4a", 0.0005, 0.2537, 0.4993], ["Zn", "4a", 0.0011, 0.417, -0.0005], ["Te", "4a", 0.3681, 0.4094, 0.1139], ["Te", "4a", 0.3702, 0.2424, 0.6284], ["Te", "4a", 0.3875, 0.082, 0.1295]], "relaxed_in": "r²SCAN+rVV10", "starting_structure": "a calculated one from the Alexandria database"}, "values": {"net_doping_per_cm3": [1e+18, 1e+19, 1e+20, 1e+21], "seebeck_coefficient_microvolt_per_K": {"300 K": [-248, -90, -41, null], "600 K": [-340, -161, -92, null], "900 K": [-416, -234, -146, null]}, "seebeck_coefficient_with_scattering_by_density_of_states_microvolt_per_K": {"300 K": [-198, -55, 34, null], "600 K": [-282, -108, 19, null], "900 K": [-337, -151, -6, null]}, "seebeck_coefficient_by_axis_microvolt_per_K": {"best conducting": {"300 K": [-247, -90, -48, null], "600 K": [-341, -163, -104, null], "900 K": [-422, -242, -161, null]}, "second": {"300 K": [-247, -90, -40, null], "600 K": [-339, -160, -89, null], "900 K": [-414, -232, -138, null]}, "third": {"300 K": [-248, -90, -32, null], "600 K": [-339, -159, -81, null], "900 K": [-411, -227, -134, null]}}, "conductivity_over_relaxation_time_1e18_per_ohm_m_s": {"300 K": [0.19, 1.7, 12, null], "600 K": [0.17, 1.6, 12, null], "900 K": [0.15, 1.5, 11, null]}, "conductivity_over_relaxation_time_by_axis_1e18_per_ohm_m_s": {"best conducting": {"300 K": [0.19, 1.8, 14, null], "600 K": [0.18, 1.7, 13, null], "900 K": [0.16, 1.6, 12, null]}, "second": {"300 K": [0.18, 1.7, 12, null], "600 K": [0.17, 1.6, 11, null], "900 K": [0.15, 1.4, 10, null]}, "third": {"300 K": [0.18, 1.7, 11, null], "600 K": [0.17, 1.6, 10, null], "900 K": [0.15, 1.4, 9.4, null]}}, "fermi_level_above_the_conduction_band_bottom_eV": {"300 K": [0.0, 0.11, 0.41, null], "600 K": [-0.07, 0.08, 0.37, null], "900 K": [-0.17, 0.03, 0.32, null]}, "conductivity_mass_in_electron_masses": {"300 K": [0.15, 0.16, 0.23, null], "600 K": [0.16, 0.17, 0.24, null], "900 K": [0.18, 0.19, 0.27, null]}, "seebeck_mass_in_electron_masses": {"300 K": [0.14, 0.15, 0.29, null], "600 K": [0.15, 0.16, 0.35, null], "900 K": [0.18, 0.2, 0.42, null]}, "highest_power_factor_over_relaxation_time_1e10_W_per_m_K2_s": {"300 K": 8.0, "600 K": 27, "900 K": 54}, "doping_at_that_power_factor_per_cm3": {"300 K": 2e+20, "600 K": 3e+20, "900 K": 4e+20}, "seebeck_coefficient_at_that_power_factor_microvolt_per_K": {"300 K": -59, "600 K": -100, "900 K": -130}, "with_a_coefficient_of_at_least_100_microvolt_per_K": {"highest_power_factor_over_relaxation_time_1e10_W_per_m_K2_s": {"300 K": 1.5}, "doping_at_that_power_factor_per_cm3": {"300 K": 5e+18}, "seebeck_coefficient_at_that_power_factor_microvolt_per_K": {"300 K": -134}}, "gap_of_these_bands_eV": 2.3}, "ground_state": {"method": "r²SCAN+rVV10", "program": "dft", "energy_above_hull_meV_per_atom": 15, "magnetic_order": "none"}, "notes_on_the_results": {"notes": ["The bands are r²SCAN's, corrected by a fit to HSE06's own levels at 38 k-points. Near the edges the fit misses a point that is left out of it by about 2 meV, on average.", "The bands have a gap of 2.30 eV, against a gap of 1.95 eV in r²SCAN with spin–orbit coupling.", "Within 0.3 eV of their bottom, the conduction bands have minima at Γ (one valley).", "A null Seebeck coefficient at one doping is where the Fermi level would lie over 0.5 eV beyond the gap, which wasn't calculated.", "The highest power factor is sought among the dopings of 10¹⁷ to 10²¹ per cm³ that give the coefficient the carriers' own sign, and leave the Fermi level within 0.5 eV of the gap. At 300, 600 and 900 K it is still rising at one of those limits. At 300 K its coefficient is under 100 μV/K in size, so the carriers' own conduction of heat would leave a poor thermoelectric."], "on_the_method": {"known_error": "In our only tests with gaps over 1 eV in r²SCAN, on three oxides and TiCoSb, whose gaps reach 2.2 eV, it fell short of all 14 measured coefficients, typically by a third."}}, "run_times": {"this_property": ["r²SCAN single point, 2 runs (12 atoms): 14 s (3×3×3 k-mesh) and 23 s (5×5×5 k-mesh) on 4 vCPUs.", "r²SCAN single point with band energies, 2 runs (12 atoms, 3×3×3 k-mesh): 13 s (bands at 5 k-points) and 28 s (bands at 68 k-points) on 4 vCPUs.", "r²SCAN+SOC single point with band energies, 7 runs (12 atoms, 3×3×3 k-mesh): from 19 s (bands at 5 k-points) to 85 s (bands at 77 k-points) on 16 vCPUs (AMD EPYC), summing to 5.1 min.", "Gaussian-process model of a hybrid's correction to the bands, 3 runs: 1 s each on 4 vCPUs (AMD EPYC), summing to 3 s.", "HSE06+SOC single point with band energies, 4 runs (12 atoms, 18 k-points, light settings): from 2.6 min to 3.4 min (both of those: bands at 6 k-points) on 32 vCPUs (AMD EPYC), summing to 12 min.", "BoltzTraP2, band interpolation and Boltzmann transport (12 atoms, 18 bands, 206 irreducible k-points): 15 s on 4 vCPUs (AMD EPYC).", "BoltzTraP2, band interpolation and search for valleys (12 atoms, 18 bands, 206 irreducible k-points): 10 s on 4 vCPUs (AMD EPYC).", "Together these used 8.1 vCPU-hours."]}}